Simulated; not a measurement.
{"series": "the reactions of one O vacancy (at O158, a vacancy of O) in a stack of amorphous La₂O₃ on amorphous SiO₂, by the reagent", "what_changes": "the reagent", "about": "These values are gathered from the members' own records, and the series may have further members that aren't given here. A pair of members is compared in the methods that have both. The methods disagree on it if two put it in opposite orders, each by more than any stated margin, and it's otherwise too close to tell if one is within that margin. Signs are counted likewise. A percentage is null where the mean size is within the margin. Agreement between methods doesn't show that they're right.", "quantities": [{"quantity": "the barrier from the start, in eV", "methods_and_checks": ["Plane-wave PAW DFT, with waves that fade out about a cutoff of 510 eV and end at 561, the one k-point (¼, ¼, ¼) and 0.01 eV of Gaussian smearing. A learned potential proposed each route, and r²SCAN and HSE06 each relaxed its ends and its elastic band, unless a member's note says otherwise. The other hybrids are single points on HSE06's path, and the other functionals on r²SCAN's. Each member has its own lowest route, so the partner atoms can differ, as well as what the series changes. A route has a start and an end. Each is this route's own local minimum, with the reactants or the products side by side, and their lowest form can lie well under it. Against 10 measured activation energies of H₂'s reaction with dangling bonds and of the H's loss, with zero-point terms, HSE06 was 0.35 eV off on average (16% of their size). That missed our marks, but beat predicting no change between like cases. The others' mean misses were: HISS 0.36 eV (17%), r²SCAN 0.39 eV (18%). At the Si and Ge of a channel, its barriers counted from H₂ in the gas were on average 0.33 eV too low (21%), and its energies to free an H atom 0.48 eV too high (18%). Some of the measured barriers count from H₂ dissolved in the oxide, which could move that first error by 0.1 eV (6%) either way. Those are all in Si, SiGe, SiC or SiO₂, and no other material's, passivant's or step's energy was checked."], "members": [{"member": "H that leaves", "note": "The step is H in the O vacancy → the vacancy + H on a nearby anion, in a cell of charge +1. In HSE06 an atom over 5 Å away moves by over 0.4 Å between the ends, so the energies may include a change in the stack itself. The two paths differ in whether La19–O168, La10–O195, La17–O142, La19–O177 and La20–O73 change, so some of the functionals' spread may come from that.", "HSE06": 2.32, "HISS": 2.53, "r²SCAN": 2.31}, {"member": "a proton that strips its H", "note": "The step is H in the O vacancy + H on a nearby anion → the vacancy + H₂, in a cell of charge +2. In HSE06 and r²SCAN the end lies under 0.03 eV below the top, and so is hardly a minimum. The two paths differ in whether La6–O176, La20–O126 and La31–H197 change, so some of the functionals' spread may come from that.", "HSE06": 1.2, "HISS": 1.36, "r²SCAN": 1.09}], "agreement": {"margin": 0.05, "all methods": {"on_each_member's_sign": {"agree": 2, "disagree": 0}, "on_each_pair's_order": {"agree": 1, "disagree": 0}}, "HISS against HSE06": {"on_each_member's_sign": {"agree": 2, "disagree": 0}, "on_each_pair's_order": {"agree": 1, "disagree": 0}, "mean_difference": 0.185, "mean_absolute_difference_as_percent_of_the_mean_size": 10.5, "mean_absolute_difference_in_changes_between_members_as_percent_of_their_mean_size": 4.5}, "r²SCAN against HSE06": {"on_each_member's_sign": {"agree": 2, "disagree": 0}, "on_each_pair's_order": {"agree": 1, "disagree": 0}, "mean_difference": -0.06, "mean_absolute_difference_as_percent_of_the_mean_size": 3.4, "mean_absolute_difference_in_changes_between_members_as_percent_of_their_mean_size": 8.9}}}, {"quantity": "the reverse barrier, in eV", "methods_and_checks": ["Plane-wave PAW DFT, with waves that fade out about a cutoff of 510 eV and end at 561, the one k-point (¼, ¼, ¼) and 0.01 eV of Gaussian smearing. A learned potential proposed each route, and r²SCAN and HSE06 each relaxed its ends and its elastic band, unless a member's note says otherwise. The other hybrids are single points on HSE06's path, and the other functionals on r²SCAN's. Each member has its own lowest route, so the partner atoms can differ, as well as what the series changes. A route has a start and an end. Each is this route's own local minimum, with the reactants or the products side by side, and their lowest form can lie well under it. Against 10 measured activation energies of H₂'s reaction with dangling bonds and of the H's loss, with zero-point terms, HSE06 was 0.35 eV off on average (16% of their size). That missed our marks, but beat predicting no change between like cases. The others' mean misses were: HISS 0.36 eV (17%), r²SCAN 0.39 eV (18%). At the Si and Ge of a channel, its barriers counted from H₂ in the gas were on average 0.33 eV too low (21%), and its energies to free an H atom 0.48 eV too high (18%). Some of the measured barriers count from H₂ dissolved in the oxide, which could move that first error by 0.1 eV (6%) either way. Those are all in Si, SiGe, SiC or SiO₂, and no other material's, passivant's or step's energy was checked."], "members": [{"member": "H that leaves", "note": "The step is H in the O vacancy → the vacancy + H on a nearby anion, in a cell of charge +1. In HSE06 an atom over 5 Å away moves by over 0.4 Å between the ends, so the energies may include a change in the stack itself. The two paths differ in whether La19–O168, La10–O195, La17–O142, La19–O177 and La20–O73 change, so some of the functionals' spread may come from that.", "HSE06": 0.71, "HISS": 0.88, "r²SCAN": 0.53}, {"member": "a proton that strips its H", "note": "The step is H in the O vacancy + H on a nearby anion → the vacancy + H₂, in a cell of charge +2. In HSE06 and r²SCAN the end lies under 0.03 eV below the top, and so is hardly a minimum. The two paths differ in whether La6–O176, La20–O126 and La31–H197 change, so some of the functionals' spread may come from that.", "HSE06": 0.02, "HISS": 0.02, "r²SCAN": 0.01}], "agreement": {"margin": 0.05, "all methods": {"on_each_member's_sign": {"agree": 1, "disagree": 0, "too_close_to_tell": 1}, "on_each_pair's_order": {"agree": 1, "disagree": 0}}, "HISS against HSE06": {"on_each_member's_sign": {"agree": 1, "disagree": 0, "too_close_to_tell": 1}, "on_each_pair's_order": {"agree": 1, "disagree": 0}, "mean_difference": 0.085, "mean_absolute_difference_as_percent_of_the_mean_size": 23.3, "mean_absolute_difference_in_changes_between_members_as_percent_of_their_mean_size": 24.6}, "r²SCAN against HSE06": {"on_each_member's_sign": {"agree": 1, "disagree": 0, "too_close_to_tell": 1}, "on_each_pair's_order": {"agree": 1, "disagree": 0}, "mean_difference": -0.095, "mean_absolute_difference_as_percent_of_the_mean_size": 26.0, "mean_absolute_difference_in_changes_between_members_as_percent_of_their_mean_size": 24.6}}}, {"quantity": "the reaction energy, in eV", "methods_and_checks": ["Plane-wave PAW DFT, with waves that fade out about a cutoff of 510 eV and end at 561, the one k-point (¼, ¼, ¼) and 0.01 eV of Gaussian smearing. A learned potential proposed each route, and r²SCAN and HSE06 each relaxed its ends and its elastic band, unless a member's note says otherwise. The other hybrids are single points on HSE06's path, and the other functionals on r²SCAN's. Each member has its own lowest route, so the partner atoms can differ, as well as what the series changes. A route has a start and an end. Each is this route's own local minimum, with the reactants or the products side by side, and their lowest form can lie well under it. Against 10 measured activation energies of H₂'s reaction with dangling bonds and of the H's loss, with zero-point terms, HSE06 was 0.35 eV off on average (16% of their size). That missed our marks, but beat predicting no change between like cases. The others' mean misses were: HISS 0.36 eV (17%), r²SCAN 0.39 eV (18%). At the Si and Ge of a channel, its barriers counted from H₂ in the gas were on average 0.33 eV too low (21%), and its energies to free an H atom 0.48 eV too high (18%). Some of the measured barriers count from H₂ dissolved in the oxide, which could move that first error by 0.1 eV (6%) either way. Those are all in Si, SiGe, SiC or SiO₂, and no other material's, passivant's or step's energy was checked."], "members": [{"member": "H that leaves", "note": "The step is H in the O vacancy → the vacancy + H on a nearby anion, in a cell of charge +1. In HSE06 an atom over 5 Å away moves by over 0.4 Å between the ends, so the energies may include a change in the stack itself. The two paths differ in whether La19–O168, La10–O195, La17–O142, La19–O177 and La20–O73 change, so some of the functionals' spread may come from that.", "HSE06": 1.61, "HISS": 1.66, "r²SCAN": 1.78}, {"member": "a proton that strips its H", "note": "The step is H in the O vacancy + H on a nearby anion → the vacancy + H₂, in a cell of charge +2. In HSE06 and r²SCAN the end lies under 0.03 eV below the top, and so is hardly a minimum. The two paths differ in whether La6–O176, La20–O126 and La31–H197 change, so some of the functionals' spread may come from that.", "HSE06": 1.18, "HISS": 1.33, "r²SCAN": 1.08}], "agreement": {"margin": 0.05, "all methods": {"on_each_member's_sign": {"agree": 2, "disagree": 0}, "on_each_pair's_order": {"agree": 1, "disagree": 0}}, "HISS against HSE06": {"on_each_member's_sign": {"agree": 2, "disagree": 0}, "on_each_pair's_order": {"agree": 1, "disagree": 0}, "mean_difference": 0.1, "mean_absolute_difference_as_percent_of_the_mean_size": 7.2, "mean_absolute_difference_in_changes_between_members_as_percent_of_their_mean_size": 23.3}, "r²SCAN against HSE06": {"on_each_member's_sign": {"agree": 2, "disagree": 0}, "on_each_pair's_order": {"agree": 1, "disagree": 0}, "mean_difference": 0.035, "mean_absolute_difference_as_percent_of_the_mean_size": 9.7, "mean_absolute_difference_in_changes_between_members_as_percent_of_their_mean_size": 62.8}}}]}